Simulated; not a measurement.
{"formula": "ZnSeO4", "space_group": "Pnma", "property": "band gap", "method": {"name": "HSE06, without phonons or spin–orbit coupling, but for the values that name the coupling", "program": "dft"}, "notes": ["Coordinates of k are in the reciprocal axes of the conventional cell."], "structure": {"cell": {"a": 9.038, "b": 6.732, "c": 4.917}, "sites": [["Zn", "4a", 0, 0, 0], ["Se", "4c", 0.1803, 0.25, 0.4703], ["O", "4c", 0.1233, 0.25, 0.7899], ["O", "4c", 0.3646, 0.25, 0.4358], ["O", "8d", 0.1246, 0.045, 0.3241]], "relaxed_in": "r²SCAN", "starting_structure": "a calculated one from the Materials Project"}, "values": {"band_gap_eV": 4.5, "gap_type": "indirect, but nearly direct", "valence_top_at": "zone-boundary point k = (0, 0, 0.5)", "conduction_bottom_at": "Γ", "least_direct_gap_eV": 4.53, "least_direct_gap_at": "Γ", "band_gap_with_spin_orbit_eV": 4.5}, "ground_state": {"method": "r²SCAN", "program": "dft", "energy_above_hull_meV_per_atom": 0, "band_gap_eV": 3.08, "magnetic_order": "none"}, "notes_on_the_results": {"notes": ["Spin–orbit coupling doesn't change the gap in r²SCAN on this structure, and so is taken not to change HSE06's."], "on_the_method": {"known_error": "In our tests on crystals other than halides to which it gave 4 to 6 eV, HSE06 missed 14 measured band gaps by 0.4 eV on average, nearly always too narrow, and 28 edges of absorption by as much, either way."}}, "run_times": {"this_property": ["HSE06 single point with band energies (24 atoms, 16 k-points, bands at 4 k-points): 31 s on 16 vCPUs (AMD EPYC).", "r²SCAN+SOC single point with band energies (24 atoms, 36 k-points, with a search for the band edges over many further k-points): 16 s on 16 vCPUs (AMD EPYC).", "Together these used 13 vCPU-minutes.", "Of these, the runs added for a study of the band edges with spin–orbit coupling (methods run: r²SCAN+SOC) used 4.3 vCPU-minutes.", "A calculation may also rest on runs that weren't added for it."]}}